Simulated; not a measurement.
{"formula": "HfTiIr6", "space_group": "P4/mmm", "property": "relaxed structure and formation energy", "method": {"name": "r²SCAN", "program": "dft", "known_error": "On alloys and other crystals with few anions or none in our tests, it missed measured formation enthalpies by 0.05 eV per atom and volumes by 1.5% on average. Its competing phases and elements may have used any of our builds. Put on one zero, their energies agreed within 0.13 meV per atom in nine of ten, but about one magnetic run in fifty ended in another state."}, "notes": ["A learned potential took the relaxation's first steps, and DFT finished it. No distortion of lower symmetry was looked for, except any that an order of spins or orbitals brings, so the crystal may be unstable against one.", "The values with spin–orbit coupling rest on a further run, with no atom moved. All the others leave it out.", "The hull is built from a list of measured and predicted phases of these elements, in the same method. Most of those were relaxed by a learned potential and then loosely by DFT, which in a few left the potential's cell as it was.", "In our tests the cohesive energies of 22 transition metals missed by 0.4 eV per atom on average, and a compound carries its elements' errors in proportion.", "The states at the Fermi level are averaged over about 0.1 eV.", "A label such as Ir1 counts that element's sites, in the structure's order.", "The formation energy is relative to hcp Hf, ω-Ti (lower in r²SCAN than its usual form) and fcc Ir.", "Our list of phases has no other structure of this formula, so none was compared."], "values": {"formation_energy_eV_per_atom": -0.807, "energy_above_hull_meV_per_atom": 8, "cohesive_energy_eV_per_atom": 7.53, "band_gap_eV": 0.0, "states_at_fermi_level_per_eV_per_atom": 0.71, "unenhanced_sommerfeld_coefficient_mJ_per_K2_per_mol_of_atoms": 1.67, "density_g_per_cm3": 19.34, "volume_Å3_per_atom": 14.81, "magnetic_order": "none", "formation_energy_with_spin_orbit_eV_per_atom": -0.804, "band_gap_with_spin_orbit_eV": 0.0, "states_at_fermi_level_with_spin_orbit_per_eV_per_atom": 0.7, "dimensions_of_bonding": 3, "is_polar": false, "nearest_neighbours_Å": {"Ir–Ir": 2.69, "Ti–Ir": 2.72, "Hf–Ir": 2.76}, "neighbours": {"Hf": "12 Ir (4 at 2.76 and 8 at 2.79 Å) [cuboctahedron]", "Ti": "12 Ir (8 at 2.72 and 4 at 2.76 Å) [cuboctahedron]", "Ir1": "8 Ir at 2.75 Å, 2 Hf at 2.76 Å and 2 Ti at 2.76 Å [cuboctahedron]", "Ir2": "8 Ir (2 at 2.69, 4 at 2.75 and 2 at 2.83 Å), 2 Ti at 2.72 Å and 2 Hf at 2.79 Å [cuboctahedron]"}, "shortest_distances_of_other_pairs_Å": {"Hf–Hf": 3.89, "Ti–Ti": 3.89, "Hf–Ti": 3.9}, "lowest_mixture_of_other_formulas": [{"formula": "TiIr3", "space_group": "Pm-3m", "share_of_atoms": 0.5, "formation_energy_eV_per_atom": -0.782, "structure_is_from": "the Materials Project"}, {"formula": "HfIr3", "space_group": "Pm-3m", "share_of_atoms": 0.5, "formation_energy_eV_per_atom": -0.848, "structure_is_from": "the Materials Project"}], "energy_above_that_mixture_meV_per_atom": 8}, "structure": {"cell": {"a": 5.521, "c": 3.886}, "sites": [["Hf", "1a", 0, 0, 0], ["Ti", "1c", 0.5, 0.5, 0], ["Ir", "2f", 0, 0.5, 0], ["Ir", "4k", 0.2563, 0.2563, 0.5]], "relaxed_in": "r²SCAN", "before_relaxation": {"source": "a calculated one from the Alexandria database", "space_group": "P4/mmm", "cell": {"a": 5.559, "c": 3.903}, "sites": [["Hf", "1a", 0, 0, 0], ["Ti", "1c", 0.5, 0.5, 0], ["Ir", "2f", 0, 0.5, 0], ["Ir", "4k", 0.2559, 0.2559, 0.5]]}}, "notes_on_the_results": {"notes": ["The relaxed crystal is itself among the listed phases, one from Alexandria.", "No lower state came from starting with parallel spins."]}, "run_times": {"relaxation_and_ground_state": ["The learned potential PET-MAD, first guess at the structure, which DFT may not use (8 atoms): 12 s on 4 vCPUs (AMD EPYC).", "r²SCAN single point, 5 runs (8 atoms): from 8 s (72 k-points, spin-polarised) to 16 s (784 k-points) on 4 vCPUs (AMD EPYC), summing to 58 s.", "r²SCAN relaxation (8 atoms, 300 k-points, 4 steps): 14 s on 4 vCPUs (AMD EPYC).", "r²SCAN single point with band energies (8 atoms, 350 k-points, bands at 194 k-points): 19 s on 4 vCPUs (AMD EPYC).", "r²SCAN single point with density of states (8 atoms, 250 k-points, 2,000-point k-mesh for the density of states): 18 s on 4 vCPUs (AMD EPYC).", "r²SCAN+SOC single point with density of states (8 atoms, 250 k-points, 2,000-point k-mesh for the density of states): 24 s on 16 vCPUs (AMD EPYC).", "Together these used 14 vCPU-minutes."]}}